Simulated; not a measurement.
{"formula": "NaTb(SO4)2·H2O", "space_group": "P3_121", "property": "orbital make-up of the electronic states", "method": {"name": "r²SCAN, with Löwdin's projections of the states", "program": "our DFT code", "known_error": "In our tests on 61 crystals, our DFT code and VASP agreed within 0.05 eV on a centre and 1 point on a share nine times in ten, but another choice of orbitals often changes a share by 10 to 60% of itself, and typically moves a centre by 0.1 eV, or by 0.3 for an early metal's d and 0.7 for a metal's p."}, "notes": ["Our DFT code projects the states on free atoms' orbitals, made orthogonal by Löwdin's method, and our own script averages over energy, so counts and shares are approximate.", "A shell's centre is the mean energy of the middle 80% of its filled states, over all its element's atoms, and its marks are the means around their 10% and 90% points. Its count includes its share of the bonds, so a formally empty shell has one too.", "What a shell has below the lowest energy that is counted, as in the 2s bands of N, O and F, is left out, so its count can be short.", "Energies are from the valence-band top, and states are counted down to −12 eV. A shell may have gaps between its marks, so its centre is a mean and needn't be a level. Weight in a distant band can pull a mark far out, and the centre too.", "The shares of the highest filled and the lowest empty state are means over any states that are degenerate with them. Those within 0.3 eV can differ, since a flatter band nearby can outweigh that state.", "The d shell of Tb is wide enough to take in part of the neighbours' states, so its weight in the filled states can be too high.", "The remaining notes are on the crystal's structure and ground state.", "Tb is calculated as trivalent, with its 4f electrons held in the core, so their moment and levels are left out. Its PAW file is pslibrary's, regenerated with an added f projector that was set by agreement with VASP.", "Tb's filled 4f level can really lie above the anions' bands, and narrow the gap greatly.", "The gap in r²SCAN is usually too narrow, unless a real 4f level lies inside it."], "caution": "Some of these results are doubtful; see the notes after them.", "values": {"filled_shells": {"Tb 5d": {"electrons_per_atom": 1.2, "centre_eV": -3.84, "lower_mark_eV": -7.4, "upper_mark_eV": -0.8}, "H 1s": {"electrons_per_atom": 0.3, "centre_eV": -6.59, "lower_mark_eV": -7.2, "upper_mark_eV": -4.0}, "S 3p": {"electrons_per_atom": 1.2, "centre_eV": -5.97, "lower_mark_eV": -6.4, "upper_mark_eV": -4.3}, "O 2p": {"electrons_per_atom": 4.9, "centre_eV": -2.75, "lower_mark_eV": -6.6, "upper_mark_eV": -0.3}}, "shares_within_0.3_eV_of_the_valence_band_top_percent": {"O 2p": 98, "Tb 5d": 1, "the rest": 1}, "shares_within_0.3_eV_of_the_conduction_band_bottom_percent": {"H 1s": 12, "O 2p": 4, "Tb 5d": 3, "the rest": 80}, "shares_of_the_highest_filled_state_percent": {"O 2p": 99, "the rest": 1}, "shares_of_the_lowest_empty_state_percent": {"H 1s": 12, "O 2p": 2, "Tb 5d": 1, "the rest": 84}}, "structure": {"cell": {"a": 6.848, "c": 12.687}, "sites": [["Na", "3a", 0.4733, 0, "1/3"], ["Tb", "3b", 0.4369, 0, "5/6"], ["H", "6c", 0.0425, 0.9506, 0.5432], ["S", "6c", 0.014, 0.4567, 0.4074], ["O", "3b", 0.0878, 0, "5/6"], ["O", "6c", 0.126, 0.3846, 0.9947], ["O", "6c", 0.1274, 0.6209, 0.8503], ["O", "6c", 0.1332, 0.6485, 0.3339], ["O", "6c", 0.1725, 0.414, 0.4682]], "relaxed_in": "r²SCAN", "starting_structure": "a calculated one from the Materials Project"}, "ground_state": {"method": "r²SCAN", "program": "our DFT code", "energy_above_hull_meV_per_atom": 0, "magnetic_order_without_4f_moments": "none"}, "notes_on_the_results": {"notes": ["The rest of the states lies in shells that aren't named, such as most elements' outer s, or in no orbital, as between the atoms. At the conduction-band bottom it is so large that the named shells are a poor description. Most metals' empty p shells aren't projected on, so their neighbours' counts and shares take in part of that weight."]}, "run_times": {"this_property": ["Our DFT code, r²SCAN single point with density of states (45 atoms, 75 k-points, 500-point k-mesh for the density of states): 2.0 min on 16 vCPUs (AMD EPYC)."]}}